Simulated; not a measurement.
{"formula": "CuRhSiS4", "space_group": "Imma", "property": "surface energy and band edges", "of": {"face": "(1 0 1)", "terminations": ["Si, with Cu at 0.67 Å beneath it as cut", "Cu, with 3 S at 0.76 Å beneath it as cut"]}, "method": {"name": "r²SCAN on a slab, with HSE06 for the band edges that are marked so", "program": "dft", "known_error": "In our tests on ten faces, ionisation energies were on average 0.4 eV off in HSE06 and 0.8 in r²SCAN, and up to 1.1 and 1.7 too low (MgO), and seven faces' affinities 0.3 and 0.4 eV off on average, and up to 0.9 and 1.2; the surface energy is untested."}, "notes": ["The band edges given are the crystal's own.", "Broken Si–S bonds may be left dangling, and a face that rebonds can have a far lower energy and other band edges.", "The surface stress is rough: in our test on one face of a metal, it went from 0.8 to 1.9 N/m with the mesh and the thickness.", "The cut breaks 7.3 Si–S (2.28 to 2.35 Å) and 4.8 Cu–S (2.25 Å) bonds per nm², for the two new faces together.", "The slab's two sides differ, so its energy and stress are their means, and any pair of numbers is in the order of the terminations.", "The slab is bare and stoichiometric. A learned potential (PET-OMat) chose its cut and starting positions, from which r²SCAN relaxed it, with its middle held. A reconstruction may have been missed.", "The remaining notes are on the crystal's structure and ground state.", "r²SCAN puts Cu's and Ag's filled d levels too high, so such a compound's gap is typically 0.6 to 1.1 eV too narrow, and can close."], "caution": "Some of these results are doubtful; see the notes after them.", "structure": {"cell": {"a": 6.84, "b": 6.992, "c": 9.653}, "sites": [["Cu", "4e", 0, 0.25, 0.6198], ["Rh", "4a", 0, 0, 0], ["Si", "4c", 0.25, 0.25, 0.25], ["S", "8h", 0, 0.0198, 0.2444], ["S", "8i", 0.2308, 0.25, 0.0146]], "relaxed_in": "r²SCAN", "starting_structure": "a guess, made by putting other elements into another crystal's structure, and relaxing or resizing it with learned potentials", "slab": {"atoms": 42, "thickness_A": 16.7, "surface_cell": {"a": 6.87, "b": 6.87, "gamma": 118.8}}}, "values": {"mean_surface_energy_J_per_m2": 0.91, "ionisation_energy_eV": [5.25, 6.22], "electron_affinity_eV": [4.17, 5.14], "ionisation_energy_hse06_eV": [5.64, 6.53], "electron_affinity_hse06_eV": [3.84, 4.72], "work_function_eV": [5.23, 6.2], "mean_tensile_surface_stress_averaged_over_directions_N_per_m": 0.0, "outer_atoms_move_out_from_slab_middle_A": [{"Si": 0.03}, {"Cu": -0.91}]}, "ground_state": {"method": "r²SCAN", "program": "dft", "energy_above_hull_meV_per_atom": 0, "magnetic_order": "none"}, "notes_on_the_results": {"notes": ["The slab has no gap, because its faces have states of their own or charge passes between them. Moments or a larger reconstruction could open a gap and lower the energy.", "The band edges in HSE06 rest on its gap for the crystal, of 1.80 eV. In our tests on eight semiconductors of Ru or Ir, HSE06's gaps were 0.3 eV wider than measured on average, and r²SCAN's were the nearer in six.", "HSE06 was run on a mesh that is coarse for a slab with no gap, so its band edges are less sure.", "Another cut of this face gives 0.92 J/m²."]}, "run_times": {"this_property": ["The learned potential PET-OMat, first guess at the structure, which DFT may not use (14 atoms): 9 s on 4 vCPUs (AMD EPYC).", "The learned potential PET-OMat, screening and relaxations of candidate slabs, 3 runs (at most 128 atoms): from 73 s (1 face) to 13 min (12 faces) on 16 vCPUs (AMD EPYC), summing to 16 min.", "r²SCAN single point, 24 runs: from 14 s (42 atoms, 9 k-points, cell with vacuum) to 4.0 min (140 atoms, 15 k-points, cell with vacuum) on 16 vCPUs (AMD EPYC), summing to 27 min.", "r²SCAN single point, 5 runs: from 8 s (14 atoms, 45 k-points) to 28 s (28 atoms, 9 k-points, cell with vacuum) on 4 vCPUs (AMD EPYC), summing to 75 s.", "r²SCAN relaxation in a fixed cell, 10 runs (cell with vacuum): from 16 s (28 atoms, 9 k-points, 5 steps) to 4.2 min (140 atoms, 8 k-points, 6 steps) on 16 vCPUs (AMD EPYC), summing to 13 min.", "r²SCAN single point with band energies, 2 runs (15 k-points, bands at 17 k-points, cell with vacuum): 97 s (84 atoms) and 8.1 min (140 atoms) on 16 vCPUs (AMD EPYC).", "r²SCAN single point with band energies, 2 runs (14 atoms, bands at 1 k-point): 7 s (3×3×3 k-mesh) and 9 s (4×4×4 k-mesh) on 4 vCPUs (AMD EPYC).", "HSE06 single point with band energies (14 atoms, 4×4×4 k-mesh, bands at 1 k-point): 34 s on 16 vCPUs (AMD EPYC).", "HSE06 single point, 4 runs (cell with vacuum): from 83 s (28 atoms, 9 k-points) to 8.9 min (84 atoms, 6 k-points) on 16 vCPUs (AMD EPYC), summing to 17 min.", "Together these used 22 vCPU-hours.", "These runs were for 6 cuts of its faces together."]}}